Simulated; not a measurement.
{"formula": "Y2ScZr", "space_group": "Amm2", "property": "Bader charges", "method": {"name": "r²SCAN, with Bader's analysis of the density", "program": "our DFT code", "known_error": "In our tests on over 100 crystals, our DFT code's and VASP's mean charges of an element differed by 0.01 e in the median, and by about 0.3 e at most, in perchlorates, where our DFT code's match a calculation with all the electrons."}, "notes": ["A Bader charge is not an oxidation state: in a salt it's usually smaller, and in an alloy it also counts how the atoms share the space.", "Our own script averages the atoms' charges, and gives any maximum of the density on a bond between two like atoms of a non-metal or metalloid to those atoms.", "Electrons between the atoms, as in an electride, count as an atom's unless the density has a maximum there.", "The remaining notes are on the crystal's structure and ground state.", "r²SCAN can give a metal moments that are too large, or that the real one lacks, and can choose the wrong order."], "values": {"mean_charges_e": {"Y": 0.9, "Sc": 0.26, "Zr": -2.06}, "mean_basin_volumes_Å3": {"Y": 23.1, "Sc": 23.7, "Zr": 44.0}}, "structure": {"cell": {"a": 5.243, "b": 3.422, "c": 12.703}, "sites": [["Y", "2a", 0, 0, 0], ["Y", "2b", 0.5, 0, 0.3378], ["Sc", "2a", 0, 0, 0.7251], ["Zr", "2b", 0.5, 0, 0.608]], "relaxed_in": "r²SCAN", "starting_structure": "a calculated one from the Alexandria database"}, "ground_state": {"method": "r²SCAN", "program": "our DFT code", "energy_above_hull_meV_per_atom": 89, "magnetic_order": "antiferromagnetic"}, "run_times": {"this_property": ["Our DFT code, r²SCAN single point with Bader charges (8 atoms, 960 k-points, spin-polarised): 9.6 min on 16 vCPUs (AMD EPYC)."]}}